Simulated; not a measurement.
{"formula": "Ba3(PO4)2", "space_group": "R-3m", "property": "point defect", "of": {"defect": "interstitial Ba"}, "method": {"name": "r²SCAN supercell at one k-point, searched from several starting structures in PBEsol, corrected for its size, and set against HSE06's band edges", "program": "VASP 6.6.1, with our DFT code for the band edges and the permittivity, and pydefect 0.10.1 for the correction", "known_error": "This sort of defect wasn't checked systematically, but donors' levels deeper than 0.1 eV were 0.4 eV from measured ones on average, and anion vacancies' 0.6 eV; formation energies were 0.5 eV off for Schottky and Frenkel pairs, nearly all in halides, and a like calculation of neutral oxygen vacancies was 0.8 eV off."}, "notes": ["Charges from +2 to −2 were calculated, in a supercell of 52 atoms whose images lie 9.6 Å apart. There, at one mean-value k-point, away from Γ, VASP relaxed twelve defect structures with PBEsol, and then, with r²SCAN, the best at each charge that the defect held. A relaxation stops, often at its first step in the second functional, once it is predicted to gain under 4 meV more in the first or 8 meV in the second, and that gain is counted. One that runs out of steps may have up to 50 meV left. The size correction (after Kumagai and Oba) uses a static permittivity of 9.8 to 15.7 by axis.", "Each charge's spin was chosen at a k-point that splits degenerate levels, and in PBEsol unless another came close there, so a higher one may be the true one. Only its likeliest places were calculated, so a lower one may have been missed. Only the nearest neighbours are listed, so longer bonds may be left out.", "The remaining notes are on the crystal's structure and ground state.", "The gap in r²SCAN is typically 20 to 30% too narrow, by our tests."], "caution": "Some of these results are doubtful; see the notes after them.", "structure": {"cell": {"a": 5.613, "c": 21.063}, "sites": [["Ba", "3a", 0, 0, 0], ["Ba", "6c", 0, 0, 0.2088], ["P", "6c", 0, 0, 0.4075], ["O", "6c", 0, 0, 0.3345], ["O", "18h", 0.1501, 0.8499, 0.5674]], "relaxed_in": "r²SCAN", "starting_structure": "a measured one from the Crystallography Open Database"}, "values": {"stable_charges": null, "transition_levels": null}, "ground_state": {"method": "r²SCAN", "program": "our DFT code", "energy_above_hull_meV_per_atom": 0, "magnetic_order": "none"}, "notes_on_the_results": {"notes": ["The band edges are HSE06's, by our DFT code, 7.0 eV apart. Aligned by the mean electrostatic potential, HSE06's valence-band top lies 0.82 eV below r²SCAN's, and its conduction-band bottom 0.28 eV above r²SCAN's, whose gap is 5.90 eV with the supercell's settings. Unless it is said below, a deep level stays put while those edges move, so its depth changes by that edge's shift.", "The defect's levels aren't settled, since at a charge of −1 and −2 the whole cell rearranged. Started from the same rearrangement, the perfect supercell gains nothing that matters in PBEsol, so the rearrangement is the defect's own, and reaches too far for this cell.", "The study goes on without counting those runs of the defect, so none of the numbers below is settled. As the Fermi level rises through the gap, the defect's charge goes from +2 to +1, then 0, then −1. (+2/+1) lies 5.32 eV above the valence-band top and 1.68 eV below the conduction-band bottom. (+1/0) lies 5.61 eV above the valence-band top and 1.39 eV below the conduction-band bottom. (0/−1) lies 6.75 eV above the valence-band top and 0.25 eV below the conduction-band bottom.", "At a charge of +2, it has 6 O at 2.36 to 2.74 Å, and one Ba atom has moved 1.1 Å away from it. At a charge of +1, with one unpaired electron and 45% of the atoms' spin on one Ba, it has 6 O at 2.44 to 2.80 Å and 1 Ba at 2.90 Å, and one Ba atom has moved 1.1 Å away from it. At a charge of 0, with two unpaired electrons and 79% of the atoms' spin on three Ba, it has 4 O at 2.42 to 2.79 Å and 1 P at 2.79 Å, and one O atom has moved 1.0 Å away from it. At a charge of −1, with one unpaired electron and 62% of the atoms' spin on two Ba, it has 6 O at 2.45 to 2.97 Å and 2 Ba at 2.92 Å, and one O atom has moved 1.1 Å away from it.", "Formation energy, not settled: 5.06 eV with the Fermi level in mid-gap (−1.94 eV at the valence-band top and 8.74 eV at the conduction-band bottom), under the conditions of growth that favour the defect most, with a chemical potential, counted from the element at 0 K, of −1.19 eV for Ba, in equilibrium with solid BaO from the Materials Project and solid Ba₄P₂O from the Materials Project. Under the conditions that favour it least, it costs 5.47 eV more. Where the energy is below zero, the defect would form until it had moved the Fermi level.", "At a charge of +1 the defect can capture a hole from the valence-band top, which frees 5.32 eV. Its luminescence isn't settled, since its levels aren't, so these numbers are only for information. The atoms then move, by 3.7 amu^½ Å in mass-weighted distance, and give 0.93 eV to phonons, so the emission peaks at 4.38 eV. Of that relaxation, 0.48 eV is the correction for the cell's size, mostly for the ions' polarisation beyond it. The motion and its forces are only those within the cell. By the forces that set off that motion, the phonons' mean energy is 52 meV, and so the Huang–Rhys factor is 18. That makes the band 0.52 eV wide at half its height in the cold, and 0.59 eV at 300 K. The two states' parabolas cross 5.2 eV up, which is the classical barrier to capture without light. Any error in HSE06's gap passes into these energies.", "At a charge of −1 and −2 at least one starting structure didn't settle, or rearranged the whole cell, and is left out. The spin isn't settled, since with no unpaired electrons the charge of 0 lies only about 0.14 eV higher than with two. At a charge of −1 the defect has more electrons than its kind usually holds. The extra electrons may be trapped on the host's atoms beside it, and no run shows whether they would be lower if trapped far away.", "These further numbers aren't settled. States at a charge of −1 and −2 aren't counted, since the whole cell rearranged. If they are counted, then by r²SCAN's own states, at +2, +1, 0, −1 and −2, (0/−1) lies 1.10 eV below the conduction-band bottom, and (−1/−2) lies 0.51 eV below the conduction-band bottom."]}, "run_times": {"this_property": ["Our DFT code, r²SCAN single point (13 atoms, 4×4×4 k-mesh): 9 s on 4 vCPUs (AMD EPYC).", "Our DFT code, HSE06 single point with band energies (13 atoms, 36 k-points, bands at 4 k-points): 43 s on 16 vCPUs (AMD EPYC).", "Our DFT code, r²SCAN single point with band energies (13 atoms, 108 k-points, bands at 4 k-points): 7 s on 4 vCPUs (AMD EPYC).", "Our DFT code, r²SCAN DFPT Γ-point phonons, permittivity and Born charges with their ground state (13 atoms, 4×4×4 k-mesh, further k-points of its own for the field's response): 19 s on 16 vCPUs (AMD EPYC).", "pydefect, finite-size charge corrections, 19 runs: 2 to 3 s each on 4 vCPUs, summing to 45 s.", "Its runs, timed or not, include those on the perfect crystal, and any on an element, but not those behind its hull of competing phases."]}}